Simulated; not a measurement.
{"step": "CH2NH2* → CH2NH* + H*", "face": "RuAl(110)", "about": "Part of a network of reactions for the thermal atomic layer deposition of RuAl on itself. The slab was cut from the crystal at rev-vdW-DF2's lattice (a = 2.993 Å), and is 6.3 Å thick, with its lowest 50% of atoms held and Al and Ru outermost. In rev-vdW-DF2 its surface energy is 42% above that of the lowest face that was tried, (100), at chemical potentials midway between those of the film's equilibria with its two neighbouring solids. In rev-vdW-DF2's tests of this slab with Cl, CO and an adatom, a finer k-mesh than the energies' moved an energy of adsorption by up to 0.007 eV (0.4%), a wider cell (where the site was the same) by 0.01 eV (0.6%), and more held layers by 0.05 eV (2.7%), where the percentages are of those energies' mean size. The clean slab has no moment in rev-vdW-DF2, but r²SCAN+rVV10 has a magnetic state that is 1 meV an atom lower, which isn't used.", "method": "Plane-wave PAW DFT in our DFT code. rev-vdW-DF2 made the structures and vibrations, from starts that learned potentials proposed, and r²SCAN+rVV10, optB88-vdW and RPBE are single points on those structures. optB88-vdW is close kin to rev-vdW-DF2, so their agreement shows little, and RPBE has no dispersion, so it binds large fragments too weakly. A star marks what is adsorbed. Each fragment is alone in its cell on a clean face, where a film that grows is crowded and rough. Energies are electronic, with no zero-point energy unless they say so. The slab is Al32Ru32, with its lowest 32 atoms held, in a cell of 1.01 nm² by 22.5 Å, with a dipole correction. Its k-mesh is 2×2 shifted for structures and 3×3 for energies, which are extrapolated from a Gaussian smearing of 0.2 eV. Each energy had a search for lower electronic states. rev-vdW-DF2's also tested for a magnet, and the other methods have spin only where it found one. Wavenumbers are with the slab held still, so by the reduced mass the stretch of a bond to one of its atoms is too low, by up to about half where that atom is much the lighter. Reactants and products are each at their lowest found, and apart, from runs that aren't among those timed here. Atoms count as bonded within 1.22 times the sum of their covalent radii plus 0.1 Å, and hollows of different stacking aren't told apart.", "search": "The learned potential PET-MAD began 18 scans and 40 guesses with the bonds half made, and refined the lowest, which it also tried at 24 other places. Another learned potential climbed from 32 copies of the lowest tops. DFT tried 4 of the lowest paths, and a lower one may exist. Moves between sites and conformers are taken to be faster than the step. One calculator jumped between all these structures, which is the likely cause of any warning on its trajectory's energy.", "known_errors": ["Against 15 barriers of small molecules on Ru, Rh, Ir and NiAl, derived from measurements (three are those of functionals that match molecular beams, one of them RPBE), the mean absolute error was 0.41 eV (46% of the mean size) in rev-vdW-DF2, 0.50 (55%) in r²SCAN+rVV10, 0.35 (39%) in optB88-vdW and 0.16 (18%) in RPBE. On average rev-vdW-DF2 put the 7 from the gas 0.56 eV (77%) too low, the 5 splittings on the surface 0.29 eV (31%) too low and the 3 recombinations 0.28 eV (22%) too high. In rev-vdW-DF2, 29 differences between them of over 0.2 eV (0.87 on average) were 58% off, and 86% had the right sign. So rev-vdW-DF2 missed our pass mark (0.2 eV and 25%, with differences under 50% off and 85% right in sign). RPBE met it. Trends between faces are barely tested. No measured case had a halogen, a precursor or a large ligand, or was on Mo or a silicide.", "A random 162 steps were searched again on PET-MAD alone, about three times as hard and from another seed. In rev-vdW-DF2 its top was over 0.1 eV lower (about 14% of a typical barrier) in 24, and that much higher in 11. Only 10 of the lower ones were converged saddles that lead to the products, and those were at most 0.5 eV lower.", "As a test of the program alone, VASP made r²SCAN+rVV10 single points on the same structures for 1099 steps of smaller fragments without spin. Its barriers differed from our DFT code's by a mean 0.004 eV (0.6% of their mean size), and by at most 0.03."], "outcome": "The top is a saddle that was converged on DFT's forces, with a negative curvature along its mode. DFT relaxations from its two sides gave the structures before and after it. Those could stop at 0.05 eV/Å, so either may be a shelf and no true minimum.", "top_above_the_reactants_eV": {"rev-vdW-DF2": 0.99, "r²SCAN+rVV10": 1.0, "optB88-vdW": 1.04, "RPBE": 0.94, "range": "0.10 eV, 10% of their mean size (0.05 eV without RPBE)"}, "reaction_energy_eV": {"rev-vdW-DF2": -0.46, "r²SCAN+rVV10": -0.62, "optB88-vdW": -0.36, "RPBE": -0.25, "range": "0.37 eV, 88% of their mean size (0.26 eV without RPBE)", "signs": "agree"}, "rates": {"about": "By transition-state theory, at kT/h over the highest in free energy of the top and the two sides, with no tunnelling, diffusion or count of equivalent paths. Where two fragments meet, a constant is per site, and is to be multiplied by both coverages. The adsorbate's atoms vibrate harmonically on a rigid slab, with imaginary modes and those under 50 cm⁻¹ raised to that, which understates the entropy of what is loosely bound.", "°C": [200, 300, 400], "forward": {"rev-vdW-DF2_zero_point_change_to_the_top_eV": -0.23, "rev-vdW-DF2_prefactor_over_the_top_at_300_°C_per_s": "1.5e+13", "log10_rate_constant_per_s": {"rev-vdW-DF2": [5.0, 6.5, 7.6], "r²SCAN+rVV10": [4.9, 6.5, 7.5], "optB88-vdW": [4.5, 6.1, 7.2], "RPBE": [5.6, 7.0, 8.0], "range": [1.1, 0.9, 0.8], "range_without_RPBE": [0.5, 0.4, 0.4]}}, "backward": {"rev-vdW-DF2_zero_point_change_to_the_top_eV": -0.02, "rev-vdW-DF2_prefactor_over_the_top_at_300_°C_per_s": "7.5e+13", "log10_rate_constant_per_s": {"rev-vdW-DF2": [-1.4, 1.3, 3.3], "r²SCAN+rVV10": [-3.3, -0.2, 2.0], "optB88-vdW": [-1.0, 1.7, 3.6], "RPBE": [1.4, 3.6, 5.2], "range": [4.7, 3.8, 3.2], "range_without_RPBE": [2.3, 1.9, 1.6]}}}, "in_rev-vdW-DF2": {"apart": {"CH2NH2*": "C to 1 Ru; N to 1 Ru", "CH2NH*": "C to 2 Ru; H to 1 Ru; N to 1 Al and 1 Ru", "H*": "H to 2 Ru"}, "along_the_path": {"before": {"eV_against_the_top_on_the_structures_mesh": -0.83, "parting_N4–H5_Å": 1.02, "bonded": "C to 1 Ru; N to 1 Ru"}, "top": {"eV_against_the_top_on_the_structures_mesh": 0.0, "parting_N4–H5_Å": 1.43, "bonded": "C to 1 Ru; N to 1 Ru; H to 2 Ru"}, "after": {"eV_against_the_top_on_the_structures_mesh": -0.64, "parting_N4–H5_Å": 2.49, "bonded": "C to 1 Al and 2 Ru; H to 1 Ru; N to 1 Ru; H to 1 Al and 2 Ru"}}, "at_the_top": {"bonds_to_the_slab_Å": {"C1–Ru(s)": [2.21], "N4–Ru(s)": [2.21], "H5–Ru(s)": [1.91, 1.95]}, "own_bonds_Å": {"C1–H2": 1.1, "C1–H3": 1.09, "C1–N4": 1.37, "N4–H6": 1.03}, "bader_charge_e": -0.19, "bader_charges_e": {"C1": 0.28, "H2": 0.04, "H3": 0.03, "N4": -1.0, "H5": 0.09, "H6": 0.36}, "work_function_eV": {"clean": 4.91, "with_it": 4.58}, "d_band_centre_of_the_bonded_atoms_when_clean_eV": -0.83, "largest_move_of_a_slab_atom_Å": 0.26, "wavenumbers_cm-1": "1131i 90 111 144 312 426 639 684 830 943 981 1035 1196 1289 1440 2971 3054 3363", "structure_Å": "C1 0.00 0.00 2.29; H2 0.92 0.49 2.65; H3 -0.93 0.53 2.52; N4 -0.07 -1.37 2.35; H5 -0.80 -2.05 1.32; H6 0.83 -1.83 2.54; Ru(s) 0.12 -0.78 0.23; Ru(s) -1.61 -3.23 0.00"}}, "run_times": ["a search for a fragment's poses with the learned potential PET-MAD (70 atoms): 167 s on 16 vCPUs (Intel Xeon).", "a search for a step's saddles with the learned potential PET-MAD (70 atoms): 1,260 s on 16 vCPUs (Intel Xeon).", "rev-vdW-DF2 search for a saddle and its ends in our DFT code, with the learned potential PET-MAD choosing the steps, 2 runs (70 atoms): 483 to 768 s each on 16 vCPUs (AMD EPYC, Intel Xeon).", "rev-vdW-DF2 relaxation of a slab in our DFT code (64 atoms): 22 s on 16 vCPUs (AMD EPYC).", "rev-vdW-DF2 single point on a slab in our DFT code, with a search for lower electronic states, 3 runs (64 to 70 atoms): 40 to 566 s each on 16 vCPUs (AMD EPYC, Intel Xeon).", "r²SCAN+rVV10 single point on a slab in our DFT code, with a search for lower electronic states, 2 runs (64 to 70 atoms): 60 to 387 s each on 16 vCPUs (AMD EPYC, Intel Xeon).", "optB88-vdW single point on a slab in our DFT code, with a search for lower electronic states, 2 runs (64 to 70 atoms): 61 to 66 s each on 16 vCPUs (Intel Xeon).", "RPBE single point on a slab in our DFT code, with a search for lower electronic states, 2 runs (64 to 70 atoms): 22 to 76 s each on 16 vCPUs (Intel Xeon).", "searches for saddles and their ends with a learned potential, and not DFT (70 atoms): 14 s on one shared H100.", "rev-vdW-DF2 force constants of an adsorbate by finite differences in our DFT code (70 atoms): 341 s on 16 vCPUs (AMD EPYC)."]}